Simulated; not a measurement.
{"formula": "NaEuIrH6", "space_group": "F-43m", "property": "magnetic ordering temperature, exchange couplings and magnons", "method": {"name": "r²SCAN+U (U = 5.4 eV on Eu) linear response, with a classical Monte Carlo", "program": "The DFT code and UppASD 6.0.2", "known_error": "It gave 0.5 to 2.9 times the measured one, and came within a quarter for none."}, "notes": ["The spins are turned slightly, with all the electrons free to relax, and the energy is mapped on E = −Σ J e·e over pairs of unit vectors, so a positive J favours parallel spins.", "The magnons are from linear spin-wave theory without anisotropy.", "The Curie–Weiss temperature is much rougher than an ordering temperature, and can have the wrong sign where couplings compete.", "A coupling's neighbours are the number of such pairs that an atom of its first site has, on average.", "With the same couplings, quantum spins S would have mean-field and Curie–Weiss temperatures (S + 1)/S times as large as these classical ones.", "The model leaves out the spins' dipolar energy, which matters where they order at a few kelvin.", "With a U the couplings and magnons may still be too strong. Classical spins order too low, which can hide that in the temperature.", "The values leave out spin–orbit coupling.", "The remaining notes are on the crystal's structure and ground state.", "r²SCAN can make the volume of a compound of divalent Eu 5% too small.", "r²SCAN puts europium's filled 4f states too high, so the real gap may be much wider than r²SCAN's.", "With spin–orbit coupling a gap in r²SCAN is usually too narrow, so it needn't be nearer the real one than the gap without.", "r²SCAN can choose the wrong magnetic order, or give one to a crystal that really has none."], "structure": {"cell": {"a": 7.366}, "sites": [["Na", "4a", 0, 0, 0], ["Eu", "4b", 0.5, 0.5, 0.5], ["Ir", "4c", 0.25, 0.25, 0.25], ["H", "24g", 0.0227, 0.25, 0.25]], "relaxed_in": "r²SCAN", "starting_structure": "a calculated one, made by putting other elements into a structure from the Materials Project or the Crystallography Open Database and relaxing it with the learned potential PET-OMat"}, "values": {"curie_temperature_K": 4.4, "mean_field_temperature_K": 5.6, "curie_weiss_temperature_K": 5.6, "model_keeps_the_order": true, "magnon_bandwidth_meV": 0.57, "spin_wave_stiffness_meV_Å2": 1.8, "exchange_stiffness_pJ_per_m": 0.05, "mean_spins_with_what_they_induce_μB": {"Eu": 7.0}, "chief_couplings": [{"pair": "Eu–Eu", "distance_Å": 5.21, "neighbours": 12, "J_meV": 0.12}]}, "ground_state": {"method": "r²SCAN", "program": "dft", "energy_above_hull_meV_per_atom": 0, "magnetic_order": "ferromagnetic"}, "notes_on_the_results": {"notes": ["Europium's couplings are weak, so they can be sensitive to the PAW data, to the U, and to the orbitals on which that acts, which here are orthogonalised pseudo-atomic ones.", "In this calculation it is an insulator.", "All of one atom's couplings add up to: Eu +1.44 meV. The model fades them out between 7 and 14 Å, and each sum is of the faded ones, though the chief couplings are given whole.", "In the model this order is stable against every small turn, so no spiral, canting or other order lies lower.", "The response is on a k-mesh of 216 points, with a smearing of 0.05 eV."]}, "run_times": {"this_property": ["r²SCAN+U single point (9 atoms, 5×5×5 k-mesh, spin-polarised, light settings): 7 s on 4 vCPUs (Intel Xeon).", "r²SCAN+U single point with exchange couplings (9 atoms, 6×6×6 k-mesh, spin-polarised): 8.2 min on 4 vCPUs (Intel Xeon).", "UppASD, classical Heisenberg Monte Carlo temperature scan with the model's ground state and spin waves (1 spin and 67 couplings per cell, supercells of some thousands of spins): 86 s on 2 vCPUs (Intel Xeon).", "Together these used 36 vCPU-minutes."]}}